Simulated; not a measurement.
{"case": "Ti in place of Ni at the interface of NiSi(100) on Si(111)", "method": "The results below are calculated by density functional theory, and not measured. Each follows the name of its functional. The learned potential PET-MAD relaxed 160 starting structures. From its lowest, undistorted sites and displacements of the best, r²SCAN in our DFT code (PAW, 500 eV, Gaussian smearing of 0.1 eV) relaxed 22 to 0.02 eV/Å on a shifted 3×2 k-mesh, and gave the listed sites' values on 6×4. The slab has a dipole correction. Its two ends are held, at the distance that PET-MAD's relaxation or else the clean cell gave, unless r²SCAN's stress across it was over 0.3 GPa and so reset that. HSE06, also in our DFT code, ran on the whole cell at r²SCAN's structures. Its value is its difference from r²SCAN on 3×2, added to r²SCAN's. Taking that on 2×1 instead moves the energies and shifts that are given by up to 0.11 eV. For 4 of HSE06's sites our DFT code warned that a state with a gap or unpaired electrons might lie lower, which wasn't pursued. Band edges are the bulk crystal's in the same functional, placed in the cell by the potential at its atoms. For the lower density, only each region's lowest site, and any undistorted rival of a distorted one, were relaxed again by r²SCAN in a wider cell, with spin where they had it and values on 3×3. The meshes leave a change of under about 0.03 eV between the densities unresolved. A site has spin only where a moment is given. Nothing has spin–orbit coupling.", "check_against_measurements": "This method failed its check against measurements: r²SCAN missed 14 segregation and partition energies at silicides and germanides by 0.46 eV (root mean square), against 0.28 eV for guessing zero, though nearly all of those rest on one study each and about half weren't at equilibrium. Its shifts at the lowest site missed 22 measured changes in the effective barrier, mostly at unknown densities of dopant, by 0.26 eV, against 0.29 eV for guessing no change, and had the right sign for only 11 of the 15 that were 0.1 eV or more. No measurement tested the segregation energy from the semiconductor's interior, which site is lowest, the barriers themselves, or any value in HSE06 or at the lower density.", "numerical_checks": "In 24 cases at contacts, r²SCAN single points in VASP came within 0.08 eV of our DFT code's for one segregation energy each and any shift, and a finer k-mesh moved those by up to 0.04 eV. A longer search found no lower site for that energy but for a form of Se in Si that only a dense sheet can take. A slab thinner by a fifth moved four dopants' energies at one contact by up to 0.07 eV from the semiconductor's interior and 0.13 eV from the metal's.", "limits": "This is one ordered interface at 0 K, with one dopant atom in each cell. It has no steps, dislocations, vacancies, clusters or second phases, which can dominate a real sample, and nothing tests whether so much of the dopant would dissolve.", "interface": "Calculated figures here are r²SCAN's, unless another method is named. NiSi (MnP type, space group Pnma, with a = 5.11, b = 3.35 and c = 5.57 Å before straining) is laid with its (100) face on Si(111), and its [0 0 1] direction along the semiconductor's [1 −1 0]. The semiconductor has r²SCAN's own lattice, and the contact is strained to fit it, by +3.7% along that direction and −0.4% across it. That leaves it under a mean tension of 3.4 GPa, which a relaxed film lacks. That stress lowers a dopant's energy inside the contact by about 0.11 eV for each 5 Å³ that it adds, and does the opposite for one that shrinks the crystal. This orientation was picked because it fits a small cell, and needn't be the one in which a real film grows. The Si ends in a plane of 4 Si (a whole one has 6). The next plane has 6 Ni, and the one over it 4 Si. The bonds from the semiconductor to the contact, up to 1.2 times the sum of the covalent radii, are 22 Si–Ni of 2.15 to 2.81 Å and 8 Si–Si of 2.48 to 2.66 Å. The slab has 29 Å of the semiconductor under 15 Å of the contact. The contact's far face is held on the strained crystal's sites, and is bare. Hydrogen closes every bond of the semiconductor's far face. The learned potential PET-MAD searched over where each crystal ends and how the two lie, with single atoms of Ni and Si added or removed, and r²SCAN relaxed 10 of its lowest structures. The lowest of those was taken. Short anneals with that potential then found no lower arrangement of the same atoms. The search may have missed a lower structure, and kept only abrupt ones, so any mixing or further reaction of the two crystals is left out. The structure wasn't compared with a measured one.", "definitions": "The segregation energy is that of the cell with Ti on the lowest site found at the interface, less that with it on the lowest found in one side's interior, both in place of Ni. It is negative where the dopant prefers the interface, which reaches from about 2.2 Å under the boundary to 3.5 Å over it. The boundary is the height at which Si, below, meets NiSi. The energies in sites count from that lowest site at the interface. Every cell is neutral and has one dopant, so in an interior too the dopants form a sheet. Its carriers can pass to the other side, 1 to 2 nm away, so that reference isn't a bulk crystal's at a set Fermi level. The shift is the doped cell's barrier for electrons less the clean cell's, from the electrostatic potential at the deep atoms of each side, so that it includes any band bending in the first 1 to 2 nm. The barrier for holes changes by as much the other way. A barrier lies between the Fermi level and a band edge of bulk Si, and is negative where the Fermi level is in that band. Ti was also tried in place of Si or as an interstitial, with DFT only where the potential put that near the lowest. Sites that replace different atoms are compared at the chemical potentials that the crystals Si and NiSi set.", "warnings": ["In r²SCAN the fit leaves NiSi under a mean tension of 3.4 GPa, which can move a misfitting dopant's energy there by tenths of an eV from a relaxed film's.", "Some of these results are doubtful; see the notes after them."], "dopant_density_in_1e14_per_cm2": 1.3, "segregation_energy_eV": {"from the interior of NiSi": {"r2SCAN": -0.61, "HSE06": -0.61}}, "electron_barrier_shift_eV": {"r2SCAN": 0.02, "HSE06": 0.01}, "lowest_site_at_the_interface": {"relaxed_in": "r2SCAN", "place": "the fourth atomic layer of NiSi", "sort": "in place of Ni", "height_over_the_boundary_A": 2.7, "neighbours": "6 Si at 2.46 to 2.57 Å and 4 Ni at 2.63 to 2.88 Å", "replaces_atom": 125}, "barriers_eV": {"r2SCAN": {"clean": {"for electrons": 0.28, "for holes": 0.49}, "doped": {"for electrons": 0.3, "for holes": 0.47}}, "HSE06": {"clean": {"for electrons": 0.46, "for holes": 0.69}, "doped": {"for electrons": 0.47, "for holes": 0.68}}}, "at_a_lower_density_in_r2SCAN": {"dopant_density_in_1e14_per_cm2": 0.65, "segregation_energy_eV": {"from the interior of NiSi": -0.56}, "electron_barrier_shift_eV": 0.02, "neighbours_at_the_interface": "6 Si at 2.46 to 2.56 Å and 4 Ni at 2.64 to 2.87 Å"}, "over_all_sorts_of_site_in_r2SCAN": {"lowest_sort": {"at the interface": "in place of Si", "inside Si": "as an interstitial", "inside NiSi": "in place of Ni"}, "segregation_energy_eV": {"from the interior of Si": -2.09, "from the interior of NiSi": -0.82}, "electron_barrier_shift_eV": 0.05}, "sites": [{"relaxed_in": "r2SCAN", "place": "the interior of Si", "sort": "as an interstitial", "height_over_the_boundary_A": -14.3, "neighbours": "10 Si at 2.46 to 2.77 Å", "moment_muB": {"r2SCAN": 2.1}, "counts_as_the_interface": false, "energy_eV": {"r2SCAN": 1.89}, "raises_the_upper_ends_levels_against_the_lowers_by_eV": {"r2SCAN": 0.27}}, {"relaxed_in": "r2SCAN", "place": "the interface", "sort": "as an interstitial", "height_over_the_boundary_A": -1.6, "neighbours": "10 Si at 2.48 to 3.05 Å and 2 Ni at 2.77 to 2.99 Å", "counts_as_the_interface": true, "energy_eV": {"r2SCAN": -0.2}, "electron_barrier_shift_eV": {"r2SCAN": -0.11}}, {"relaxed_in": "r2SCAN", "place": "the interface", "sort": "in place of Si", "height_over_the_boundary_A": 0.0, "neighbours": "7 Si at 2.39 to 2.76 Å and 4 Ni at 2.92 to 3.14 Å", "replaces_atom": 109, "moved_off_that_site_A": 1.7, "counts_as_the_interface": true, "energy_eV": {"r2SCAN": -0.21, "HSE06": -0.21}, "electron_barrier_shift_eV": {"r2SCAN": 0.05, "HSE06": 0.03}}, {"relaxed_in": "r2SCAN", "place": "the first atomic layer of NiSi", "sort": "in place of Ni", "height_over_the_boundary_A": 0.4, "neighbours": "8 Si at 2.43 to 2.71 Å and 3 Ni at 2.64 to 2.77 Å", "replaces_atom": 114, "counts_as_the_interface": true, "energy_eV": {"r2SCAN": 0.03}, "electron_barrier_shift_eV": {"r2SCAN": 0.07}}, {"relaxed_in": "r2SCAN", "place": "the fourth atomic layer of NiSi", "sort": "in place of Ni", "height_over_the_boundary_A": 2.6, "neighbours": "7 Si at 2.45 to 2.75 Å and 3 Ni at 2.75 to 2.99 Å", "replaces_atom": 115, "moved_off_that_site_A": 0.5, "largest_move_of_another_atom_A": 0.6, "counts_as_the_interface": true, "energy_eV": {"r2SCAN": 0.02, "HSE06": -0.01}, "electron_barrier_shift_eV": {"r2SCAN": 0.01, "HSE06": -0.01}}, {"relaxed_in": "r2SCAN", "place": "the fourth atomic layer of NiSi", "sort": "in place of Ni", "height_over_the_boundary_A": 2.7, "neighbours": "7 Si at 2.50 to 3.16 Å and 5 Ni at 2.66 to 3.21 Å", "replaces_atom": 117, "moved_off_that_site_A": 0.5, "largest_move_of_another_atom_A": 1.0, "counts_as_the_interface": true, "energy_eV": {"r2SCAN": 0.11}, "electron_barrier_shift_eV": {"r2SCAN": 0.07}}, {"relaxed_in": "r2SCAN", "place": "the fourth atomic layer of NiSi", "sort": "in place of Ni", "height_over_the_boundary_A": 2.7, "neighbours": "6 Si at 2.46 to 2.57 Å and 4 Ni at 2.63 to 2.88 Å", "replaces_atom": 125, "counts_as_the_interface": true, "energy_eV": {"r2SCAN": 0.0, "HSE06": 0.0}, "electron_barrier_shift_eV": {"r2SCAN": 0.02, "HSE06": 0.01}}, {"relaxed_in": "r2SCAN", "place": "the interior of NiSi", "sort": "in place of Ni", "height_over_the_boundary_A": 8.2, "neighbours": "6 Si at 2.43 to 2.53 Å and 4 Ni at 2.56 to 2.78 Å", "replaces_atom": 165, "counts_as_the_interface": false, "energy_eV": {"r2SCAN": 0.61, "HSE06": 0.61}}], "change_in_an_electrons_potential_energy": {"about": "In r²SCAN, with the dopant on that lowest site: the median over the other atoms in slices of 4 Å, against the deep atoms of Si.", "height_over_the_boundary_A": [-29, -26, -23, -19, -14, -10, -6, -2, 2, 6, 10, 14], "eV": [0.0, 0.0, 0.0, 0.0, 0.0, 0.0, 0.0, -0.02, 0.0, -0.01, -0.02, -0.03]}, "structures": {"about": "Cartesian positions in Å, both relaxed in r²SCAN. The doped one has the lowest site at the interface, and began from PET-MAD's relaxed structure. Atoms count from 1.", "cell": [[0.0, 6.6678, 0.0], [-11.5489, 0.0, 0.0], [0.0, 0.0, 59.4635]], "boundary_z": 37.25, "held_atoms": [1, 2, 8, 9, 15, 16, 22, 23, 29, 30, 36, 37, 43, 44, 45, 46, 47, 48, 172, 176, 177, 178, 188, 192, 193, 194, 204, 208, 209, 210, 220, 224, 225, 226], "clean": ["Si -1.926 3.336 7.995", "Si -0.001 4.447 8.755", "Si 0.000 4.446 11.110", "Si -9.624 5.557 11.896", "Si -9.624 5.556 14.252", "Si -7.699 -0.001 15.038", "Si -7.698 -0.002 17.395", "Si -3.851 0.001 7.995", "Si -1.926 1.113 8.755", "Si -1.925 1.112 11.109", "Si 0.000 2.223 11.896", "Si 0.001 2.222 14.252", "Si -9.623 3.333 15.038", "Si -9.623 3.333 17.395", "Si -9.625 3.336 7.995", "Si -7.700 4.447 8.755", "Si -7.699 4.446 11.110", "Si -5.774 5.557 11.896", "Si -5.774 5.556 14.252", "Si -3.849 -0.001 15.038", "Si -3.848 -0.001 17.395", "Si -0.001 0.001 7.995", "Si -9.625 1.113 8.754", "Si -9.624 1.112 11.109", "Si -7.699 2.223 11.896", "Si -7.699 2.222 14.253", "Si -5.774 3.333 15.038", "Si -5.773 3.333 17.395", "Si -5.776 3.336 7.995", "Si -3.851 4.446 8.755", "Si -3.850 4.446 11.110", "Si -1.925 5.557 11.896", "Si -1.924 5.556 14.253", "Si 0.001 -0.001 15.039", "Si 0.001 -0.001 17.396", "Si -7.700 0.001 7.995", "Si -5.776 1.113 8.754", "Si -5.775 1.112 11.109", "Si -3.850 2.223 11.896", "Si -3.849 2.222 14.252", "Si -1.924 3.333 15.038", "Si -1.923 3.332 17.395", "H -1.925 3.336 6.500", "H -3.851 0.001 6.500", "H -9.625 3.336 6.500", "H -0.001 0.001 6.500", "H -5.775 3.336 6.500", "H -7.700 0.001 6.500", "Si -5.773 1.109 18.181", "Si -5.772 1.109 20.538", "Si -3.848 2.220 21.323", "Si -3.848 2.220 23.680", "Si -1.922 3.327 24.465", "Si -1.921 3.324 26.821", "Si 0.000 4.438 27.602", "Si -0.004 4.434 29.955", "Si -9.640 5.555 30.729", "Si -7.698 4.443 18.182", "Si -7.697 4.443 20.540", "Si -5.771 5.554 21.324", "Si -5.770 5.553 23.682", "Si -3.845 -0.002 24.468", "Si -3.843 -0.001 26.825", "Si -1.919 1.106 27.626", "Si -1.918 1.105 29.992", "Si -11.525 2.216 30.754", "Si -1.923 1.110 18.182", "Si -1.922 1.109 20.540", "Si 0.003 2.220 21.324", "Si 0.005 2.219 23.682", "Si -9.619 3.332 24.468", "Si -9.617 3.333 26.825", "Si -7.693 4.440 27.626", "Si -7.692 4.438 29.992", "Si -5.751 5.550 30.754", "Si -3.848 4.444 18.181", "Si -3.847 4.443 20.538", "Si -1.922 5.553 21.325", "Si -1.921 5.552 23.683", "Si 0.003 -0.003 24.470", "Si 0.004 -0.003 26.828", "Si -9.615 1.109 27.602", "Si -9.611 1.109 29.956", "Si -7.690 2.209 30.774", "Si -9.622 1.110 18.181", "Si -9.621 1.109 20.538", "Si -7.697 2.220 21.325", "Si -7.696 2.219 23.683", "Si -5.772 3.331 24.470", "Si -5.771 3.331 26.828", "Si -3.840 4.443 27.602", "Si -3.836 4.443 29.956", "Si -1.916 5.542 30.774", "Si 0.001 4.443 18.181", "Si 0.002 4.443 20.538", "Si -9.623 5.554 21.323", "Si -9.622 5.554 23.680", "Si -7.696 6.661 24.465", "Si -7.695 6.658 26.821", "Si -5.774 1.105 27.602", "Si -5.779 1.100 29.955", "Si -3.865 2.221 30.729", "Si -5.723 5.563 33.114", "Si -3.809 0.041 33.926", "Si -3.752 0.102 36.298", "Si -1.905 5.570 33.146", "Si -11.536 0.029 33.949", "Si -0.270 6.629 36.321", "Si -9.557 1.092 36.722", "Si -3.871 2.226 33.078", "Si -1.921 3.293 33.814", "Si -2.035 2.797 36.078", "Si -0.111 4.288 36.748", "Ni -4.299 2.377 37.747", "Ni -4.572 5.535 40.180", "Ni -4.883 6.060 42.744", "Ni -4.939 2.685 40.264", "Si -5.640 4.165 38.643", "Si -2.778 2.322 39.476", "Si -3.789 4.122 41.840", "Si -6.638 5.790 41.185", "Ni -4.554 2.147 42.814", "Ni -7.732 4.339 37.552", "Ni -7.701 0.414 38.001", "Ni -7.431 3.785 40.186", "Ni -7.772 4.379 42.744", "Ni -7.734 1.077 40.351", "Si -8.592 2.424 38.637", "Si -5.672 0.736 39.204", "Si -6.658 2.459 41.898", "Si -9.557 4.107 41.176", "Ni -7.460 0.475 42.821", "Si -11.497 2.229 33.114", "Si -9.583 3.375 33.926", "Si -9.526 3.436 36.298", "Si -7.679 2.236 33.146", "Si -5.762 3.363 33.949", "Si -6.045 3.295 36.321", "Si -3.783 4.426 36.722", "Si -9.645 5.560 33.078", "Si -7.696 6.626 33.814", "Si -7.810 6.131 36.078", "Si -5.885 0.954 36.748", "Ni -10.074 5.711 37.747", "Ni -10.347 2.201 40.180", "Ni -10.658 2.727 42.744", "Ni -10.714 6.019 40.264", "Si -11.414 0.832 38.643", "Si -8.553 5.656 39.475", "Si -9.564 0.789 41.840", "Si -0.864 2.457 41.185", "Ni -10.329 5.480 42.814", "Ni -1.957 1.005 37.552", "Ni -1.926 3.748 38.001", "Ni -1.656 0.451 40.186", "Ni -1.997 1.046 42.744", "Ni -1.960 4.411 40.351", "Si -2.818 5.757 38.637", "Si -11.446 4.070 39.204", "Si -0.883 5.793 41.898", "Si -3.782 0.774 41.176", "Ni -1.685 3.809 42.821", "Ni -7.444 3.816 45.297", "Ni -7.772 4.391 47.810", "Ni -7.776 1.056 45.346", "Si -8.560 2.419 43.704", "Si -5.678 0.750 44.392", "Si -6.656 2.450 46.931", "Si -9.545 4.122 46.233", "Ni -7.448 0.480 47.877", "Ni -7.434 3.799 50.319", "Ni -7.769 4.382 52.898", "Ni -7.778 1.063 50.393", "Si -8.561 2.415 48.752", "Si -5.670 0.744 49.481", "Si -6.653 2.451 52.013", "Si -9.540 4.118 51.316", "Ni -7.439 0.478 52.964", "Ni -4.559 5.482 45.276", "Ni -4.886 6.061 47.808", "Ni -4.886 2.722 45.352", "Si -5.673 4.082 43.699", "Si -2.786 2.410 44.392", "Si -3.771 4.124 46.928", "Si -6.659 5.791 46.233", "Ni -4.556 2.151 47.876", "Ni -4.547 5.467 50.323", "Ni -4.881 6.049 52.898", "Ni -4.890 2.730 50.392", "Si -5.669 4.084 48.750", "Si -2.783 2.410 49.483", "Si -3.766 4.118 52.013", "Si -6.653 5.785 51.316", "Ni -4.552 2.145 52.964", "Ni -10.333 2.148 45.276", "Ni -10.661 2.727 47.808", "Ni -10.661 6.056 45.352", "Si -11.448 0.748 43.699", "Si -8.561 5.744 44.392", "Si -9.546 0.790 46.928", "Si -0.884 2.457 46.233", "Ni -10.331 5.485 47.876", "Ni -10.322 2.133 50.323", "Ni -10.656 2.715 52.898", "Ni -10.665 6.064 50.392", "Si -11.443 0.750 48.750", "Si -8.557 5.744 49.483", "Si -9.540 0.784 52.013", "Si -0.879 2.451 51.316", "Ni -10.326 5.479 52.964", "Ni -1.670 0.482 45.297", "Ni -1.997 1.058 47.810", "Ni -2.001 4.390 45.346", "Si -2.786 5.753 43.704", "Si -11.452 4.084 44.392", "Si -0.882 5.784 46.931", "Si -3.770 0.788 46.233", "Ni -1.674 3.814 47.878", "Ni -1.659 0.465 50.319", "Ni -1.994 1.048 52.898", "Ni -2.004 4.397 50.393", "Si -2.786 5.749 48.752", "Si -11.445 4.078 49.481", "Si -0.879 5.785 52.013", "Si -3.766 0.784 51.316", "Ni -1.665 3.812 52.964"], "doped": ["Si -1.926 3.336 7.922", "Si -0.001 4.447 8.682", "Si 0.003 4.443 11.037", "Si -9.621 5.553 11.823", "Si -9.618 5.550 14.180", "Si -7.692 -0.008 14.966", "Si -7.689 -0.011 17.323", "Si -3.851 0.001 7.922", "Si -1.926 1.113 8.681", "Si -1.922 1.109 11.036", "Si 0.003 2.219 11.823", "Si 0.007 2.216 14.180", "Si -9.617 3.327 14.966", "Si -9.614 3.323 17.323", "Si -9.625 3.336 7.922", "Si -7.700 4.447 8.682", "Si -7.696 4.443 11.037", "Si -5.771 5.553 11.823", "Si -5.768 5.550 14.180", "Si -3.843 -0.007 14.966", "Si -3.839 -0.010 17.323", "Si -0.001 0.001 7.922", "Si -9.625 1.113 8.681", "Si -9.621 1.109 11.036", "Si -7.696 2.219 11.823", "Si -7.693 2.216 14.180", "Si -5.768 3.326 14.966", "Si -5.764 3.323 17.323", "Si -5.775 3.336 7.922", "Si -3.851 4.446 8.682", "Si -3.847 4.443 11.037", "Si -1.922 5.553 11.823", "Si -1.918 5.550 14.180", "Si 0.007 -0.007 14.966", "Si 0.010 -0.011 17.323", "Si -7.700 0.001 7.922", "Si -5.776 1.113 8.681", "Si -5.772 1.109 11.036", "Si -3.846 2.219 11.823", "Si -3.843 2.216 14.180", "Si -1.918 3.326 14.966", "Si -1.915 3.323 17.323", "H -1.925 3.336 6.427", "H -3.851 0.001 6.427", "H -9.625 3.336 6.427", "H -0.001 0.001 6.427", "H -5.775 3.336 6.427", "H -7.700 0.001 6.427", "Si -5.764 1.100 18.109", "Si -5.761 1.096 20.466", "Si -3.836 2.207 21.251", "Si -3.833 2.204 23.608", "Si -1.906 3.309 24.393", "Si -1.902 3.303 26.749", "Si 0.016 4.418 27.535", "Si 0.014 4.411 29.890", "Si -9.622 5.536 30.661", "Si -7.689 4.433 18.110", "Si -7.685 4.430 20.467", "Si -5.760 5.541 21.252", "Si -5.756 5.538 23.610", "Si -3.830 -0.018 24.393", "Si -3.825 -0.020 26.750", "Si -1.902 1.083 27.554", "Si -1.899 1.077 29.920", "Si -11.515 2.193 30.690", "Si -1.914 1.100 18.110", "Si -1.911 1.096 20.468", "Si 0.016 2.207 21.252", "Si 0.020 2.203 23.610", "Si -9.605 3.316 24.397", "Si -9.601 3.315 26.756", "Si -7.676 4.423 27.556", "Si -7.672 4.420 29.921", "Si -5.722 5.528 30.673", "Si -3.839 4.434 18.109", "Si -3.836 4.431 20.466", "Si -1.910 5.540 21.253", "Si -1.907 5.535 23.610", "Si 0.017 -0.020 24.397", "Si 0.020 -0.024 26.755", "Si -9.602 1.091 27.531", "Si -9.599 1.088 29.885", "Si -7.672 2.185 30.689", "Si -9.613 1.100 18.109", "Si -9.609 1.096 20.466", "Si -7.685 2.207 21.254", "Si -7.681 2.204 23.612", "Si -5.757 3.316 24.398", "Si -5.753 3.314 26.757", "Si -3.820 4.424 27.526", "Si -3.810 4.421 29.878", "Si -1.896 5.517 30.716", "Si 0.011 4.433 18.109", "Si 0.014 4.430 20.466", "Si -9.611 5.541 21.251", "Si -9.608 5.538 23.608", "Si -7.682 6.646 24.394", "Si -7.680 6.641 26.750", "Si -5.756 1.086 27.527", "Si -5.756 1.079 29.879", "Si -3.841 2.201 30.651", "Si -5.692 5.539 33.028", "Si -3.785 0.028 33.856", "Si -3.714 0.141 36.225", "Si -1.884 5.539 33.095", "Si -11.522 -0.002 33.906", "Si -0.232 6.646 36.294", "Si -9.503 1.004 36.531", "Si -3.842 2.205 32.998", "Si -1.907 3.263 33.788", "Si -2.064 2.760 36.066", "Si -0.062 4.291 36.747", "Ni -4.159 2.323 37.554", "Ni -4.671 5.528 40.170", "Ni -4.892 6.093 42.738", "Ni -4.848 2.703 40.212", "Si -5.412 4.206 38.434", "Si -2.736 2.303 39.429", "Si -3.822 4.147 41.838", "Si -6.723 5.839 41.173", "Ni -4.503 2.146 42.820", "Ni -7.732 4.280 37.450", "Ni -7.710 0.360 37.940", "Ti -7.330 3.672 39.991", "Ni -7.734 4.346 42.762", "Ni -7.795 1.101 40.332", "Si -8.778 2.304 38.433", "Si -5.731 0.815 39.204", "Si -6.600 2.403 41.969", "Si -9.537 4.191 41.196", "Ni -7.464 0.478 42.846", "Si -11.493 2.195 33.052", "Si -9.567 3.341 33.818", "Si -9.511 3.406 36.171", "Si -7.656 2.202 33.053", "Si -5.740 3.332 33.852", "Si -6.071 3.235 36.202", "Si -3.770 4.469 36.675", "Si -9.626 5.542 33.010", "Si -7.661 6.595 33.731", "Si -7.687 6.074 35.987", "Si -5.870 0.923 36.724", "Ni -10.138 5.777 37.801", "Ni -10.288 2.291 40.165", "Ni -10.682 2.744 42.741", "Ni -10.752 6.092 40.302", "Si -11.414 0.881 38.679", "Si -8.606 5.720 39.496", "Si -9.565 0.826 41.849", "Si -0.845 2.458 41.157", "Ni -10.364 5.511 42.820", "Ni -1.919 0.988 37.538", "Ni -1.901 3.767 37.962", "Ni -1.659 0.438 40.176", "Ni -2.016 1.051 42.732", "Ni -1.997 4.392 40.331", "Si -2.848 5.751 38.655", "Si -11.451 4.141 39.207", "Si -0.916 5.792 41.890", "Si -3.799 0.771 41.126", "Ni -1.708 3.809 42.801", "Ni -7.441 3.818 45.276", "Ni -7.779 4.396 47.805", "Ni -7.790 1.052 45.359", "Si -8.585 2.410 43.715", "Si -5.683 0.766 44.396", "Si -6.661 2.455 46.928", "Si -9.551 4.123 46.233", "Ni -7.444 0.484 47.888", "Ni -7.435 3.803 50.323", "Ni -7.768 4.382 52.898", "Ni -7.779 1.066 50.396", "Si -8.559 2.416 48.751", "Si -5.671 0.750 49.485", "Si -6.653 2.451 52.013", "Si -9.540 4.118 51.316", "Ni -7.439 0.478 52.964", "Ni -4.558 5.493 45.286", "Ni -4.884 6.069 47.813", "Ni -4.881 2.731 45.369", "Si -5.637 4.095 43.708", "Si -2.778 2.414 44.402", "Si -3.775 4.131 46.933", "Si -6.661 5.798 46.239", "Ni -4.557 2.157 47.885", "Ni -4.546 5.471 50.324", "Ni -4.881 6.049 52.898", "Ni -4.891 2.737 50.392", "Si -5.675 4.090 48.750", "Si -2.784 2.415 49.485", "Si -3.766 4.118 52.013", "Si -6.653 5.785 51.316", "Ni -4.552 2.145 52.964", "Ni -10.345 2.152 45.286", "Ni -10.665 2.726 47.813", "Ni -10.658 6.068 45.346", "Si -11.469 0.769 43.700", "Si -8.560 5.731 44.391", "Si -9.547 0.788 46.933", "Si -0.887 2.465 46.235", "Ni -10.339 5.480 47.880", "Ni -10.321 2.134 50.323", "Ni -10.656 2.715 52.898", "Ni -10.667 6.063 50.395", "Si -11.444 0.748 48.755", "Si -8.559 5.746 49.480", "Si -9.540 0.784 52.013", "Si -0.879 2.451 51.316", "Ni -10.326 5.479 52.964", "Ni -1.673 0.488 45.300", "Ni -1.995 1.064 47.815", "Ni -2.005 4.399 45.345", "Si -2.799 5.766 43.707", "Si -11.460 4.099 44.388", "Si -0.881 5.787 46.928", "Si -3.771 0.801 46.240", "Ni -1.676 3.820 47.880", "Ni -1.661 0.467 50.322", "Ni -1.994 1.048 52.898", "Ni -2.004 4.401 50.394", "Si -2.784 5.756 48.754", "Si -11.446 4.076 49.486", "Si -0.879 5.785 52.013", "Si -3.766 0.784 51.316", "Ni -1.665 3.812 52.964"]}, "notes_on_the_results": {"warnings": ["At the interface r²SCAN puts Ti 0.21 eV lower in place of Si, so the main values aren't those of its lowest site."]}, "run_times": ["r²SCAN relaxation in our DFT code, 27 runs (226 to 227 atoms): 250 to 933 s each on 16 vCPUs (AMD EPYC).", "search of the dopant's sites with the learned potential PET-MAD (226 atoms): 883 s on 16 vCPUs (AMD EPYC).", "r²SCAN single point in our DFT code, 21 runs (2 to 227 atoms): 3 to 1,043 s each on 16 vCPUs (AMD EPYC, Intel Xeon).", "r²SCAN relaxation in our DFT code, 4 runs (227 to 452 atoms): 529 to 939 s each on 32 vCPUs (AMD EPYC).", "r²SCAN single point in our DFT code (227 atoms): 608 s on 60 vCPUs (Intel Xeon).", "HSE06 single point in our DFT code, 5 runs (226 atoms): 446 to 511 s each on 32 vCPUs (AMD EPYC).", "HSE06 single point in our DFT code, 6 runs (2 to 226 atoms): 7 to 436 s each on 16 vCPUs (AMD EPYC).", "HSE06 single point in our DFT code (8 atoms): 54 s on 16 vCPUs (AMD EPYC).", "r²SCAN single point in our DFT code, 3 runs (452 atoms): 353 to 978 s each on 32 vCPUs (AMD EPYC).", "r²SCAN band edges of a bulk crystal in our DFT code, 2 runs (2 atoms): 5 s each on 16 vCPUs (AMD EPYC).", "HSE06 band edges of a bulk crystal in our DFT code (2 atoms): 7 s on 16 vCPUs (AMD EPYC)."]}